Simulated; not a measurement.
{"formula": "CdGa4Bi4S", "space_group": "R3m", "property": "relaxed structure and formation energy", "method": {"name": "r²SCAN+rVV10", "program": "dft", "known_error": "On compounds with a large volume per atom in our tests, it missed measured formation enthalpies by 0.06 eV per atom and volumes by 1.7% on average. Its competing phases and elements may have used any of our builds. Put on one zero, their energies agreed within 0.13 meV per atom in nine of ten, but about one magnetic run in fifty ended in another state."}, "notes": ["A learned potential took the relaxation's first steps, and DFT finished it. No distortion of lower symmetry was looked for, except any that an order of spins or orbitals brings, so the crystal may be unstable against one.", "The hull is built from a list of measured and predicted phases of these elements, in the same method. Most of those were relaxed by a learned potential and then loosely by DFT, which in a few left the potential's cell as it was.", "Without spin–orbit coupling, which lowers free atoms of Tl, Pb, Bi and Po, the cohesive energy is too high.", "A label such as Ga1 counts that element's sites, in the structure's order.", "Our list of phases has no other structure of this formula, so none was compared."], "caution": "Some of these results are doubtful; see the notes after them.", "values": {"formation_energy_eV_per_atom": -0.135, "energy_above_hull_meV_per_atom": 23, "cohesive_energy_eV_per_atom": 2.81, "band_gap_eV": 0.0, "states_at_fermi_level_per_eV_per_atom": 0.018, "unenhanced_sommerfeld_coefficient_mJ_per_K2_per_mol_of_atoms": 0.04, "density_g_per_cm3": 6.92, "volume_Å3_per_atom": 30.22, "magnetic_order": "none", "formation_energy_with_spin_orbit_eV_per_atom": -0.113, "band_gap_with_spin_orbit_eV": 0.0, "states_at_fermi_level_with_spin_orbit_per_eV_per_atom": 0.02, "dimensions_of_bonding": 3, "is_polar": true, "nearest_neighbours_Å": {"Ga–S": 2.32, "Cd–S": 2.67, "Ga–Bi": 2.71}, "neighbours": {"Cd": "3 S at 2.67 Å and 1 Bi at 2.86 Å [CdS₃Bi tetrahedron]", "Ga1, Ga3 and Ga4": "4 Bi at 2.71 to 2.74 Å [tetrahedron]", "Ga2": "1 S at 2.32 Å and 3 Bi at 2.71 Å [GaSBi₃ tetrahedron]", "Bi1, Bi2 and Bi3": "4 Ga at 2.71 to 2.74 Å [tetrahedron]", "Bi4": "3 Ga at 2.71 Å and 1 Cd at 2.86 Å", "S": "1 Ga at 2.32 Å and 3 Cd at 2.67 Å [SGaCd₃ tetrahedron]"}, "lowest_mixture_of_other_formulas": [{"formula": "Bi", "share_of_atoms": 0.4}, {"formula": "Ga", "share_of_atoms": 0.4}, {"formula": "CdS", "space_group": "P6_3mc", "share_of_atoms": 0.2, "formation_energy_eV_per_atom": -0.786, "structure_is_from": "the Materials Project"}], "energy_above_that_mixture_meV_per_atom": 23}, "structure": {"cell": {"a": 4.414, "c": 53.722}, "sites": [["Cd", "3a", 0, 0, 0], ["Ga", "3a", 0, 0, 0.1946], ["Ga", "3a", 0, 0, 0.3915], ["Ga", "3a", 0, 0, 0.5962], ["Ga", "3a", 0, 0, 0.7929], ["Bi", "3a", 0, 0, 0.1436], ["Bi", "3a", 0, 0, 0.5453], ["Bi", "3a", 0, 0, 0.742], ["Bi", "3a", 0, 0, 0.9468], ["S", "3a", 0, 0, 0.3483]], "relaxed_in": "r²SCAN+rVV10", "before_relaxation": {"source": "a calculated one, made by putting other elements into a structure from the Materials Project or the Crystallography Open Database and relaxing it with the learned potential PET-OMat", "space_group": "R3m", "cell": {"a": 4.513, "c": 55.102}, "sites": [["Cd", "3a", 0, 0, 0], ["Ga", "3a", 0, 0, 0.1946], ["Ga", "3a", 0, 0, 0.3911], ["Ga", "3a", 0, 0, 0.5963], ["Ga", "3a", 0, 0, 0.7929], ["Bi", "3a", 0, 0, 0.1436], ["Bi", "3a", 0, 0, 0.5455], ["Bi", "3a", 0, 0, 0.7419], ["Bi", "3a", 0, 0, 0.947], ["S", "3a", 0, 0, 0.3483]]}}, "notes_on_the_results": {"notes": ["The values with spin–orbit coupling rest on a further run, with no atom moved. All the others leave it out. In our tests on four compounds of Pb, formation energies lay 0.12 eV per atom below measured enthalpies on average without the coupling, and 0.03 below with it. The coupling's change in the states at the Fermi level is only rough, above all near a band's edge, since its tetrahedra aren't corrected for the bands' curvature. The states vary steeply with energy near the Fermi level, so their average can be far from the density at that level itself.", "The states at the Fermi level are averaged over about 0.1 eV. The mesh of k-points doesn't resolve so few, so they and the Sommerfeld coefficient are only rough.", "Through its 3 S, Cd shares corners with 6 Cd (Cd–S–Cd 111°). That count leaves out Ga and Bi.", "The formation energy is relative to hcp Cd, α-Ga, rhombohedral Bi and orthorhombic S₈.", "No moments survive from a start with parallel spins.", "It has no gap, as the valence and conduction bands overlap, by at least 0.03 eV.", "With spin–orbit coupling it has no gap, as the valence and conduction bands touch. Without it there is none, as they overlap by at least 0.03 eV.", "Its bands, in r²SCAN+rVV10, touch or overlap only slightly, and that functional can close a real gap."]}, "run_times": {"relaxation_and_ground_state": ["r²SCAN+rVV10 single point, 3 runs (10 atoms): from 8 s (25 k-points, spin-polarised) to 13 s (128 k-points, spin-polarised, light settings) on 4 vCPUs (AMD EPYC), summing to 30 s.", "r²SCAN+rVV10 single point (10 atoms, 361 k-points): 11 s on 16 vCPUs (AMD EPYC).", "r²SCAN+rVV10 relaxation (10 atoms, 169 k-points, 5 steps): 16 s on 16 vCPUs (AMD EPYC).", "r²SCAN+rVV10 single point with band energies, 2 runs (10 atoms, 196 k-points): 15 s (bands at 88 k-points) and 33 s (bands at 280 k-points) on 16 vCPUs (AMD EPYC).", "r²SCAN+rVV10 single point with band energies (10 atoms, 196 k-points, bands at 8 k-points): 21 s on 4 vCPUs (AMD EPYC).", "r²SCAN+rVV10 single point with density of states (10 atoms, 100 k-points, 800-point k-mesh for the density of states): 19 s on 16 vCPUs (AMD EPYC).", "r²SCAN+rVV10+SOC single point with density of states (10 atoms, 100 k-points, 800-point k-mesh for the density of states): 1.8 min on 16 vCPUs (AMD EPYC).", "r²SCAN+rVV10+SOC single point with band energies (10 atoms, 100 k-points, bands at 9 k-points): 18 s on 16 vCPUs (AMD EPYC).", "Together these used 63 vCPU-minutes."]}}